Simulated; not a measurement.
{"material": "amorphous SiO₂/largely crystalline HfO₂ with an oxide layer of 75% Ra and 25% Y", "family": "dipole layers between amorphous silica and largely crystalline hafnia", "design": {"dopant": "Ra", "codopant": "Y", "share": 25}, "added_cations_1e14_per_cm2": {"Ra": 5.44, "Y": 1.81}, "method": "Learned potentials made this structure. NEP89 quenched the two films, and PET-MAD relaxed them, and then, with every mass set to 25 u, melted the middle of the stack at 5000 K, held it at 3200 K for 4.5 ps, cooled it to 1400 K in 9 ps and then to 100 K, and relaxed it. r²SCAN at 500 eV (PAW, Γ point, dipole correction) then relaxed it for up to 12 steps, towards 0.12 eV/Å. Atoms tagged 0 stayed where the potentials put them, and those tagged 2 moved as one body. The undoped stacks' and crystalline oxides' values were calculated beforehand in the DFT code, with the same PAW files. A threshold shift is the vacuum step of a blank, which is the same stack with a layer of HfO₂, less this stack's.", "check_against_measurements": "This method missed its check: for six elements, differences between mean shifts were 0.32 V off, where 0.25 was allowed and predicting no change gives 0.44. That supports a large change's direction, and not its size. The other quantities are unchecked. No measured shift was compared for Ra. Measured with Y alone, in other stacks: −0.14 V for 0.1 nm of its oxide, and −0.22 V for 0.7 nm (Zheng et al., IEEE Transactions on Electron Devices, 2022).", "limits": "There is no silicon channel, gate metal or fixed charge, and the layer was put at the interface by hand. The potentials have no explicit long-range electrostatics. PET-MAD's energies favour large dipoles more than r²SCAN's do, so it probably exaggerates differences between layers. The slab's free faces can set its gap. The melt's height is fixed by an assumed volume for each oxide, which the added thickness mostly repeats.", "note": "This is one small glass. Its step scatters from glass to glass by 0.6 to 1.2 V, depending on the layer, so only the mean of many is a prediction. A state's shares are as the DFT code divides it among the atoms, and another division would give other shares.", "zero_of_the_shifts": "The blank only adds HfO₂ to HfO₂, which should shift nothing, yet its vacuum step lies 0.26 ± 0.05 V from that of the stack with no layer, for an unknown cause. So the zero of these shifts is unsure by about that much, and those from the blank were mostly more negative than the measured ones.", "threshold_shift_of_all_cells_V": {"mean": -0.952, "standard_error": 0.089, "cells": 128, "mean_from_the_stack_with_no_layer": -0.687}, "r2SCAN": {"vacuum_step_hafnia_less_silica_eV": -0.317, "slab_gap_eV": 3.959, "highest_filled_state_shares": {"O": 0.95, "Si": 0.0, "Hf": 0.05, "Y": 0.0, "Ra": 0.0}, "lowest_empty_state_shares": {"O": 0.64, "Si": 0.09, "Hf": 0.05, "Y": 0.09, "Ra": 0.13}, "threshold_shift_V": -1.203, "largest_force_left_eV_per_angstrom": 0.043, "dopants": {"Ra": {"effective_coordination_number": 6.17, "oxygen_bond_angstrom": 2.824, "share_of_its_oxygens_on_Si": 0.24, "share_of_its_oxygens_on_Hf": 0.83}, "Y": {"effective_coordination_number": 4.67, "oxygen_bond_angstrom": 2.219, "share_of_its_oxygens_on_Si": 0.8, "share_of_its_oxygens_on_Hf": 0.3}}, "Si_O_Si_bridges": 43, "oxygens_on_one_Si": 10, "O_O_bonds": 0}, "structure_from_the_learned_potentials": {"cell_angstrom": [10.5, 10.5, 30.0], "elements": "O Si O Si O O O Si O O Si Si O O Si Si O Si O Si O O O O O O Si O O Si Si O Si O O O O O O O O O Si O Si Si Si Si O O O O O O O O Si Si O O O O Si Si O O Si O O O O Si O O Hf O Hf O O O O O O O Hf Hf O Hf O O O O O O O O O O O Hf O Hf O O O Hf Hf O Hf O Hf O O O O Hf O O O O O Hf Hf Hf O Hf O Hf O O O O O Hf Hf O Hf Hf Hf O Hf O Hf O O Y O O Ra O O O O Y O Ra Ra Ra O Ra Ra", "tags": "10011010111001110001011000111001110010000001100101111000100010110011111012112111111111122212211122222221211122212221212122211111222121122221112211111111111111111", "positions_angstrom": [[4.498, 3.475, 11.484], [8.084, 5.656, 6.621], [2.458, 1.23, 7.817], [2.112, 0.428, 11.822], [4.019, 5.741, 9.846], [4.621, 7.228, 5.526], [2.518, 3.338, 9.823], [8.967, 0.831, 7.206], [7.496, 6.971, 15.574], [5.509, 8.37, 10.488], [3.443, 4.41, 10.604], [7.81, 8.662, 6.823], [7.625, 8.585, 8.456], [9.271, 4.832, 10.703], [2.522, 6.75, 12.068], [6.595, 9.216, 9.592], [8.011, 5.58, 8.25], [2.859, 3.557, 5.788], [8.404, 7.239, 6.294], [2.283, 5.866, 14.705], [5.014, 1.647, 7.264], [4.941, 9.058, 17.419], [2.715, 5.111, 11.895], [6.356, 9.006, 6.191], [0.539, 3.223, 7.986], [4.599, 8.04, 7.99], [5.979, 2.87, 11.126], [6.412, 1.751, 12.228], [8.727, 4.649, 15.147], [5.016, 5.669, 5.94], [3.93, 6.607, 8.416], [7.264, 10.2, 10.722], [1.228, 7.416, 9.234], [1.67, 7.229, 10.799], [9.648, 1.973, 6.257], [4.716, 5.544, 7.518], [1.168, 0.723, 10.499], [10.43, 6.488, 8.974], [6.643, 5.344, 5.856], [5.637, 10.237, 8.779], [2.336, 6.854, 8.174], [2.965, 3.714, 7.4], [6.07, 1.26, 8.411], [6.872, 4.184, 11.234], [8.37, 6.053, 14.491], [10.417, 3.417, 6.467], [4.815, 8.59, 6.46], [6.908, 0.151, 12.245], [9.85, 0.458, 8.5], [9.761, 9.476, 10.879], [2.197, 6.9, 15.952], [9.488, 7.233, 14.193], [1.718, 6.831, 13.463], [3.967, 4.629, 5.193], [7.546, 1.38, 7.764], [0.984, 8.976, 9.065], [4.574, 9.001, 11.674], [3.644, 0.997, 6.675], [3.87, 9.921, 6.245], [9.304, 4.615, 6.236], [1.541, 4.402, 14.65], [1.226, 3.705, 5.485], [8.992, 5.97, 9.483], [7.909, 5.378, 11.483], [8.76, 9.914, 6.418], [3.258, 1.998, 5.429], [0.114, 10.187, 9.734], [6.578, 10.302, 19.872], [5.953, 2.28, 9.652], [10.219, 9.609, 15.321], [8.141, 0.003, 13.25], [2.073, 2.758, 8.352], [10.22, 8.189, 19.3], [3.249, 9.131, 22.985], [1.41, 6.356, 17.798], [3.85, 5.453, 14.515], [1.496, 8.017, 23.27], [8.447, 7.997, 21.16], [0.309, 2.322, 18.54], [8.741, 1.768, 16.362], [8.492, 9.521, 17.407], [1.626, 2.782, 21.119], [6.771, 2.443, 18.658], [3.26, 1.999, 18.74], [5.131, 8.942, 19.362], [3.11, 1.387, 20.625], [5.119, 7.725, 21.025], [10.247, 0.104, 24.373], [8.496, 4.202, 24.799], [4.995, 4.201, 24.807], [2.761, 7.543, 18.711], [8.498, 1.396, 24.748], [1.499, 9.456, 24.797], [4.925, 2.39, 21.086], [2.428, 4.675, 17.538], [1.42, 7.783, 21.177], [10.246, 9.132, 22.984], [8.495, 9.454, 24.799], [4.996, 6.644, 24.75], [3.248, 5.351, 24.375], [10.244, 1.354, 22.789], [3.249, 0.101, 24.376], [1.494, 6.646, 24.742], [8.538, 2.548, 21.082], [1.493, 1.397, 24.746], [10.392, 1.788, 20.518], [10.144, 6.68, 20.71], [5.697, 5.357, 19.454], [6.747, 0.102, 24.376], [3.249, 3.882, 22.984], [8.495, 2.766, 23.273], [9.246, 0.488, 19.41], [6.743, 3.883, 22.986], [3.248, 1.355, 22.793], [4.997, 9.453, 24.803], [1.666, 9.088, 19.606], [6.741, 6.605, 22.794], [1.043, 1.586, 16.094], [6.744, 9.133, 22.983], [1.262, 0.302, 20.633], [10.246, 6.604, 22.789], [8.495, 8.017, 23.273], [6.745, 5.351, 24.377], [10.114, 0.684, 17.321], [3.561, 9.99, 20.033], [8.404, 9.156, 19.443], [8.549, 5.491, 20.367], [9.195, 8.125, 16.133], [1.499, 4.204, 24.799], [3.248, 6.605, 22.792], [5.0, 1.396, 24.752], [10.094, 6.661, 17.03], [8.498, 6.643, 24.743], [2.32, 2.721, 17.193], [6.792, 6.454, 20.596], [10.248, 3.88, 22.984], [4.997, 8.015, 23.274], [1.498, 2.766, 23.272], [10.248, 5.352, 24.372], [3.467, 10.121, 11.291], [6.759, 1.776, 20.439], [6.928, 7.773, 18.993], [4.996, 2.765, 23.276], [6.745, 1.357, 22.792], [5.599, 9.75, 12.736], [3.347, 3.358, 13.817], [0.705, 5.516, 19.5], [3.828, 7.695, 12.298], [3.315, 5.272, 20.522], [2.463, 1.767, 12.662], [7.919, 6.732, 10.533], [1.157, 9.861, 17.812], [7.723, 5.771, 13.017], [9.869, 9.103, 12.958], [1.342, 9.963, 12.891], [5.176, 6.332, 16.805], [2.455, 9.69, 15.424], [9.872, 2.559, 14.106], [3.745, 2.458, 15.786], [6.233, 0.913, 16.592], [8.708, 4.19, 17.939]]}, "structure_after_r2SCAN": {"cell_angstrom": [10.5, 10.5, 30.0], "elements": "O Si O Si O O O Si O O Si Si O O Si Si O Si O Si O O O O O O Si O O Si Si O Si O O O O O O O O O Si O Si Si Si Si O O O O O O O O Si Si O O O O Si Si O O Si O O O O Si O O Hf O Hf O O O O O O O Hf Hf O Hf O O O O O O O O O O O Hf O Hf O O O Hf Hf O Hf O Hf O O O O Hf O O O O O Hf Hf Hf O Hf O Hf O O O O O Hf Hf O Hf Hf Hf O Hf O Hf O O Y O O Ra O O O O Y O Ra Ra Ra O Ra Ra", "tags": "10011010111001110001011000111001110010000001100101111000100010110011111012112111111111122212211122222221211122212221212122211111222121122221112211111111111111111", "positions_angstrom": [[4.5, 3.494, 11.47], [8.084, 5.656, 6.621], [2.458, 1.23, 7.817], [2.133, 0.364, 11.79], [4.016, 5.729, 9.83], [4.621, 7.228, 5.526], [2.521, 3.322, 9.813], [8.967, 0.831, 7.206], [7.429, 6.87, 15.544], [5.509, 8.323, 10.442], [3.433, 4.405, 10.599], [7.81, 8.662, 6.823], [7.625, 8.585, 8.456], [9.256, 4.881, 10.727], [2.498, 6.72, 12.06], [6.589, 9.204, 9.588], [8.011, 5.58, 8.25], [2.859, 3.557, 5.788], [8.404, 7.239, 6.294], [2.27, 5.807, 14.664], [5.014, 1.647, 7.264], [4.777, 9.066, 17.336], [2.649, 5.086, 11.846], [6.356, 9.006, 6.191], [0.539, 3.223, 7.986], [4.599, 8.04, 7.99], [5.96, 2.852, 11.113], [6.354, 1.706, 12.192], [8.645, 4.57, 14.948], [5.016, 5.669, 5.94], [3.93, 6.607, 8.416], [7.258, 10.188, 10.7], [1.228, 7.42, 9.239], [1.663, 7.233, 10.791], [9.648, 1.973, 6.257], [4.716, 5.544, 7.518], [1.192, 0.702, 10.466], [10.43, 6.488, 8.974], [6.643, 5.344, 5.856], [5.637, 10.237, 8.779], [2.336, 6.854, 8.174], [2.965, 3.714, 7.4], [6.07, 1.26, 8.411], [6.904, 4.127, 11.148], [8.251, 6.0, 14.397], [10.417, 3.417, 6.467], [4.815, 8.59, 6.46], [6.893, 0.12, 12.228], [9.85, 0.458, 8.5], [9.743, 9.482, 10.862], [2.222, 6.836, 15.913], [9.366, 7.173, 14.067], [1.683, 6.791, 13.442], [3.967, 4.629, 5.193], [7.546, 1.38, 7.764], [0.984, 8.976, 9.065], [4.574, 8.936, 11.639], [3.644, 0.997, 6.675], [3.87, 9.921, 6.245], [9.304, 4.615, 6.236], [1.528, 4.345, 14.637], [1.226, 3.705, 5.485], [8.989, 5.981, 9.494], [7.837, 5.394, 11.454], [8.76, 9.914, 6.418], [3.258, 1.998, 5.429], [0.113, 10.182, 9.736], [6.443, 10.276, 19.715], [5.906, 2.277, 9.631], [10.164, 9.512, 15.208], [8.136, -0.004, 13.208], [2.073, 2.758, 8.352], [10.103, 8.12, 19.19], [3.14, 9.064, 22.888], [1.354, 6.301, 17.73], [3.827, 5.39, 14.418], [1.388, 7.95, 23.174], [8.338, 7.968, 21.06], [0.21, 2.28, 18.461], [8.662, 1.704, 16.309], [8.416, 9.452, 17.304], [1.512, 2.73, 21.032], [6.675, 2.428, 18.603], [3.166, 1.947, 18.666], [4.993, 8.896, 19.273], [2.999, 1.335, 20.541], [5.02, 7.684, 20.948], [10.139, 0.037, 24.276], [8.387, 4.134, 24.702], [4.886, 4.134, 24.71], [2.683, 7.492, 18.663], [8.39, 1.329, 24.651], [1.39, 9.388, 24.7], [4.816, 2.333, 20.998], [2.36, 4.61, 17.488], [1.284, 7.731, 21.09], [10.138, 9.064, 22.887], [8.387, 9.386, 24.702], [4.888, 6.577, 24.653], [3.14, 5.284, 24.278], [10.135, 1.287, 22.692], [3.14, 0.034, 24.279], [1.385, 6.578, 24.645], [8.43, 2.484, 21.0], [1.384, 1.33, 24.649], [10.281, 1.746, 20.414], [10.027, 6.627, 20.597], [5.594, 5.31, 19.351], [6.638, 0.035, 24.279], [3.141, 3.814, 22.888], [8.386, 2.699, 23.176], [9.142, 0.414, 19.348], [6.634, 3.815, 22.889], [3.14, 1.288, 22.696], [4.889, 9.385, 24.706], [1.554, 9.037, 19.53], [6.633, 6.538, 22.697], [0.968, 1.513, 16.043], [6.636, 9.066, 22.886], [1.147, 0.256, 20.54], [10.138, 6.537, 22.692], [8.387, 7.95, 23.176], [6.637, 5.283, 24.28], [10.013, 0.65, 17.254], [3.446, 9.95, 19.96], [8.283, 9.099, 19.321], [8.426, 5.466, 20.237], [9.125, 8.052, 16.039], [1.391, 4.136, 24.702], [3.139, 6.538, 22.695], [4.892, 1.328, 24.655], [10.063, 6.598, 16.898], [8.389, 6.576, 24.646], [2.243, 2.664, 17.124], [6.669, 6.417, 20.479], [10.139, 3.812, 22.887], [4.888, 7.947, 23.178], [1.39, 2.699, 23.175], [10.139, 5.284, 24.276], [3.481, 10.059, 11.224], [6.652, 1.722, 20.344], [6.782, 7.742, 18.884], [4.887, 2.697, 23.179], [6.637, 1.289, 22.695], [5.607, 9.678, 12.69], [3.318, 3.286, 13.824], [0.586, 5.46, 19.398], [3.835, 7.628, 12.254], [3.185, 5.141, 20.417], [2.492, 1.706, 12.605], [7.874, 6.744, 10.491], [1.046, 9.783, 17.74], [7.497, 5.807, 12.95], [9.884, 9.061, 12.967], [1.375, 9.878, 12.825], [5.034, 6.339, 16.788], [2.432, 9.666, 15.477], [9.865, 2.438, 14.062], [3.676, 2.331, 15.733], [6.142, 0.886, 16.612], [8.6, 4.155, 17.819]]}, "run_times": ["melt and quench of 2 cells with the learned potential PET-MAD, 64 runs (161 atoms): 4,298 to 8,013 s each on 4 vCPUs (AMD EPYC).", "r²SCAN relaxation, 128 runs (161 atoms): 317 to 2,439 s each on 16 vCPUs (AMD EPYC, Intel Xeon).", "HSE06 single point, 4 runs (161 atoms): 705 to 939 s each on 16 vCPUs (AMD EPYC, Intel Xeon)."]}